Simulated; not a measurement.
{"formula": "MgPtF6", "space_group": "R-3", "property": "orbital make-up of the electronic states", "method": {"name": "r²SCAN, with Löwdin's projections of the states", "program": "our DFT code", "known_error": "In our tests on 61 crystals, our DFT code and VASP agreed within 0.05 eV on a centre and 1 point on a share nine times in ten, but another choice of orbitals often changes a share by 10 to 60% of itself, and typically moves a centre by 0.1 eV, or by 0.3 for an early metal's d and 0.7 for a metal's p."}, "notes": ["Our DFT code projects the states on free atoms' orbitals, made orthogonal by Löwdin's method, and our own script averages over energy, so counts and shares are approximate.", "A shell's centre is the mean energy of the middle 80% of its filled states, over all its element's atoms, and its marks are the means around their 10% and 90% points. Its count includes its share of the bonds, so a formally empty shell has one too.", "What a shell has below the lowest energy that is counted, as in the 2s bands of N, O and F, is left out, so its count can be short.", "Energies are from the valence-band top, and states are counted down to −12 eV. A shell may have gaps between its marks, so its centre is a mean and needn't be a level. Weight in a distant band can pull a mark far out, and the centre too.", "The shares of the highest filled and the lowest empty state are means over any states that are degenerate with them. Those within 0.3 eV can differ, since a flatter band nearby can outweigh that state.", "The rest of the states lies in shells that aren't named, such as most elements' outer s, or in no orbital, as between the atoms. Most metals' empty p shells aren't projected on, so their neighbours' counts and shares take in part of that weight.", "These states are calculated without spin–orbit coupling, which would split Pt 5d.", "The remaining notes are on the crystal's structure and ground state.", "In our tests on compounds of Rh, Ir, Pd, Pt or Au with oxygen or a halogen, the gap in r²SCAN was typically 30 to 50% narrower than HSE06's, which may itself be too wide.", "With spin–orbit coupling a gap in r²SCAN is usually too narrow, so it needn't be nearer the real one than the gap without."], "structure": {"cell": {"a": 4.985, "c": 13.666}, "sites": [["Mg", "3a", 0, 0, 0], ["Pt", "3b", 0, 0, 0.5], ["F", "18f", 0.0056, 0.3627, 0.2494]], "relaxed_in": "r²SCAN", "starting_structure": "a calculated one, made by putting other elements into a structure from the Materials Project or the Crystallography Open Database and relaxing it with the learned potential PET-OMat"}, "values": {"filled_shells": {"Pt 5d": {"electrons_per_atom": 7.3, "centre_eV": -3.17, "lower_mark_eV": -6.6, "upper_mark_eV": -0.2}, "F 2p": {"electrons_per_atom": 5.6, "centre_eV": -3.54, "lower_mark_eV": -6.0, "upper_mark_eV": -1.6}}, "shares_within_0.3_eV_of_the_valence_band_top_percent": {"Pt 5d": 52, "F 2p": 47, "the rest": 1}, "shares_within_0.3_eV_of_the_conduction_band_bottom_percent": {"Pt 5d": 57, "F 2p": 37, "the rest": 6}, "shares_of_the_highest_filled_state_percent": {"F 2p": 51, "Pt 5d": 48, "the rest": 1}, "shares_of_the_lowest_empty_state_percent": {"Pt 5d": 57, "F 2p": 35, "the rest": 9}}, "ground_state": {"method": "r²SCAN", "program": "our DFT code", "energy_above_hull_meV_per_atom": 0, "magnetic_order": "none"}, "run_times": {"this_property": ["Our DFT code, r²SCAN single point with density of states (8 atoms, 6×6×6 k-mesh, 14×14×14 k-mesh for the density of states): 10 s on 16 vCPUs (AMD EPYC)."]}}